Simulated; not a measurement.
{"formula": "KNa4H5", "space_group": "C2/m", "property": "refractive index and optical absorption", "method": {"name": "r²SCAN by independent particles, moved to HSE06's gap, without excitons, local fields, phonons or spin–orbit coupling", "program": "dft", "known_error": "In our tests on 54 crystals with direct gaps over 1.2 eV, it missed the refractive index measured below the gap by 3% on average, while Abbe numbers were about a quarter too high, and absorption near the edge was often only half the measured."}, "notes": ["Coordinates of k are in the reciprocal axes of the conventional cell.", "The remaining notes are on the crystal's structure and ground state.", "The gap in r²SCAN is typically 20 to 30% too narrow, by our tests."], "structure": {"cell": {"a": 11.671, "b": 3.496, "c": 8.732, "beta": 119.1}, "sites": [["K", "2a", 0, 0, 0], ["Na", "4i", 0.192, 0, 0.788], ["Na", "4i", 0.3974, 0, 0.5889], ["H", "2c", 0, 0, 0.5], ["H", "4i", 0.2079, 0, 0.3153], ["H", "4i", 0.3925, 0, 0.1213]], "relaxed_in": "r²SCAN", "starting_structure": "a calculated one from the Alexandria database"}, "values": {"refractive_index_at_long_wavelengths": 1.64, "electronic_permittivity": 2.7, "refractive_index_at_589_nm": 1.69, "birefringence_at_long_wavelengths": 0.004, "birefringence_at_589_nm": 0.006, "abbe_number": 18, "onset_of_direct_absorption_at_1_per_μm_eV": 4.64, "onset_above_band_gap_eV": 0.14, "onset_of_direct_absorption_at_10_per_μm_eV": 5.16, "direct_absorption_at_589_nm_per_μm": 0, "efficiency_of_an_ideal_solar_cell_0.5_μm_thick_by_direct_absorption_percent": 0.0}, "ground_state": {"method": "r²SCAN", "program": "dft", "energy_above_hull_meV_per_atom": 26, "magnetic_order": "none"}, "notes_on_the_results": {"notes": ["Every transition is moved up by 0.52 eV, which makes the least direct gap 4.52 eV, as in HSE06. The band gap in HSE06 is 4.50 eV, and without phonons nothing is absorbed between the two.", "The transition across r²SCAN's least direct gap, at the zone-boundary point k = (0.5, 0.5, −0.5), is weak: its Kane energy 2|p|²/m is 0.09 eV, as a mean over polarisations. The first transition at that point whose mean Kane energy is 1 eV or more lies 0.46 eV higher.", "Some polarisation reaches 1 per μm at 4.59 eV, and at 4.97 eV all of them do, a spread of 0.38 eV. The first polarisation lies at 52° from a and the last at 27° from a, 78° apart.", "Up to 12 eV, the mean ε₂, smoothed by 0.1 eV, has a peak of 6.6 at 6.5 eV.", "The onsets share the error of HSE06's gap. In our tests on crystals other than halides to which it gave 4 to 6 eV, HSE06 missed 14 measured band gaps by 0.4 eV on average, nearly always too narrow, and 28 edges of absorption by as much, either way."]}, "run_times": {"this_property": ["HSE06 single point with band energies (10 atoms, 36 k-points, bands at 4 k-points): 6 s on 16 vCPUs (AMD EPYC).", "r²SCAN single point with independent-particle optics (10 atoms, 108 k-points, 58 bands, k·p interpolation between the k-points): 24 s on 4 vCPUs (Intel Xeon).", "r²SCAN single point with independent-particle optics (10 atoms, 108 k-points, 1 k-point for the optics, 19 empty bands): 9 s on 4 vCPUs (Intel Xeon).", "Together these used 3.8 vCPU-minutes."]}}